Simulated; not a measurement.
{"formula": "BaFeIrP2", "space_group": "I4/mmm", "property": "random alloy", "of": {"alloy": "Ba(Fe1-xIrx)2P2", "x": 0.5}, "method": {"name": "r²SCAN on a special quasirandom cell of 60 atoms, at 0 K and without the entropy of mixing", "program": "The DFT code, and icet 4.0 for the arrangement", "known_error": "We have no test on such alloys, and in our tests on eight alloys of two metals, the mixing energy missed the measured or fitted one by 17 meV per atom on average, and by 48 in Cu–Au."}, "notes": ["In our tests on metals, r²SCAN made strong magnets' moments 14% too large on average, and gave moments to many that have no magnetic order, which can also shift a mixing energy.", "Without a U, r²SCAN's gap in a compound with moments on an open d shell can be several times too narrow, or missing.", "The distances are means over each shared site's 4 nearest atoms.", "r²SCAN puts the magnetic metals Cr, Fe and Co too low in energy beside many of their compounds, so one that has been made can seem unstable, most of all where that element is among its competing phases. In our tests, the formation energies of CoSb, Co₂P, Zr₂Co, HfCo₂, FeGe, FeSi and Cr₃Si lay about 0.1 to 0.2 eV per atom above measured ones, but those of Pt's alloys with Cr or Fe (CrPt₃, FePt, FePt₃ and Fe₃Pt) lay about as far below."], "values": {"mixing_energy_meV_per_atom": 7.7, "interaction_parameter_eV_per_shared_site": 0.077, "formation_energy_eV_per_atom": -0.889, "net_spin_moment_μB_per_atom": null, "mean_sizes_of_spin_moments_in_atomic_spheres_μB": {"Fe": 1.59}, "density_g_per_cm3": 7.7, "volume_Å3_per_atom": 19.29, "volume_above_vegards_law_percent": -1.8, "mean_nearest_neighbour_distances_Å": {"Fe–P": 2.26, "Ir–P": 2.33}}, "structure": {"cell": {"a": 3.914, "c": 12.588}, "sites": [["Ba", "2a", 0, 0, 0], [{"Fe": 0.5, "Ir": 0.5}, "4d", 0, 0.5, 0.25], ["P", "4e", 0, 0, 0.3449]], "relaxed_in": "r²SCAN", "starting_structure": "one between the relaxed BaFe2P2 and BaIr2P2, both begun in the structure of BaFe2P2, which is a measured one from the Crystallography Open Database"}, "ground_state": {"method": "r²SCAN", "program": "dft", "energy_above_hull_meV_per_atom": 22}, "notes_on_the_results": {"notes": ["Among measured and predicted phases the hull is of BaFe2P2 (I4/mmm) and BaIr2P2 (C2/c), and lies 14 meV per atom below the end members in this structure, from which the mixing energy is taken.", "The mixing energy takes the end members on the cell's own k-points, and would be 8.0 meV per atom with them on their usual meshes. In our tests on small cells of metals, the k-points left errors of up to 4 meV per atom in the mixing energy.", "The cell's spins were started in the antiferromagnetic order that was found for BaFe2P2. No other start was tried, so a lower state may exist, and a real alloy's spins may be disordered. The mixing energy is taken from each end member's own lowest state, which for BaIr2P2 has no moments.", "Of its spins, 3 of the 12 on Fe ended reversed.", "The cell's net moment of 0.01 μB per atom doesn't count as a value, since it depends on how this one arrangement shares the atoms between the two directions of spin.", "The structure is the supercell's average, in BaFe2P2's symmetry, and the atoms lie up to 0.14 Å from its sites. A learned potential took the relaxation's first steps, and DFT finished it.", "The formation energy is relative to bcc Ba, ferromagnetic bcc Fe, fcc Ir and black P (measured enthalpies usually start from red P or else from white P, which lies higher).", "The BaIr₂P₂ on the hull lies 28 meV per atom below a measured form, which is in space group I4/mmm (COD 1531850)."]}, "run_times": {"this_property": ["r²SCAN single point, 24 runs: from 6 s (5 atoms, 512 k-points, light settings) to 25 s (10 atoms, 256 k-points, spin-polarised, light settings) on 4 vCPUs (AMD EPYC), summing to 5.3 min.", "r²SCAN single point, 8 runs (spin-polarised): from 8 s (10 atoms, 480 k-points) to 45 s (10 atoms, 512 k-points) on 16 vCPUs (AMD EPYC), summing to 2.1 min.", "r²SCAN relaxation, 2 runs (5 atoms, 400 k-points, 5 steps): 15 s and 23 s (spin-polarised) on 4 vCPUs (AMD EPYC).", "r²SCAN relaxation, 3 runs (10 atoms, 200 k-points, spin-polarised): from 12 s to 18 s (both of those: 6 steps) on 16 vCPUs (AMD EPYC), summing to 44 s.", "r²SCAN single point with band energies, 4 runs (10 atoms, 512 k-points, spin-polarised): from 10 s (bands at 12 k-points) to 36 s (bands at 623 k-points) on 16 vCPUs (AMD EPYC), summing to 85 s.", "The learned potential PET-MAD, first guess at the structure, which DFT may not use (5 atoms): 11 s on 4 vCPUs (Intel Xeon).", "r²SCAN single point, 12 runs: from 6 s (5 atoms, 512 k-points, light settings) to 19 s (5 atoms, 1,200 k-points) on 4 vCPUs (AMD EPYC), summing to 2.1 min.", "r²SCAN single point, 3 runs (spin-polarised): from 10 s (10 atoms, 288 k-points, light settings) to 10 min (60 atoms, 100 k-points) on 16 vCPUs (AMD EPYC), summing to 11 min.", "r²SCAN relaxation (5 atoms, 400 k-points, 6 steps): 10 s on 4 vCPUs (AMD EPYC).", "r²SCAN relaxation (60 atoms, 48 k-points, spin-polarised, 7 steps): 16 min on 16 vCPUs (AMD EPYC).", "r²SCAN single point with band energies (5 atoms, 512 k-points, bands at 210 k-points): 13 s on 4 vCPUs (AMD EPYC).", "The learned potential PET-OMat, relaxations of the shaken end members, with the choice of their supercell (60 atoms): 23 s on 4 vCPUs (Intel Xeon).", "icet and the learned potential PET-OMat, search for a special quasirandom structure, and its relaxation to start DFT from (60 atoms): 23 s on 4 vCPUs (Intel Xeon).", "Together these used 8.8 vCPU-hours.", "Its runs, timed or not, include those on its pure end members."]}}